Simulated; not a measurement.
{"formula": "YNi3Si2", "space_group": "C2/m", "property": "Bader charges", "method": {"name": "r²SCAN, with Bader's analysis of the density", "program": "our DFT code", "known_error": "In our tests on over 100 crystals, our DFT code's and VASP's mean charges of an element differed by 0.01 e in the median, and by about 0.3 e at most, in perchlorates, where our DFT code's match a calculation with all the electrons."}, "notes": ["Sites are numbered by element in the order of the structure's list, and are given only where an element's atoms differ by 0.05 e or more.", "A Bader charge is not an oxidation state: in a salt it's usually smaller, and in an alloy it also counts how the atoms share the space.", "Our own script averages the atoms' charges, and gives any maximum of the density on a bond between two like atoms of a non-metal or metalloid to those atoms.", "Electrons between the atoms, as in an electride, count as an atom's unless the density has a maximum there."], "caution": "The crystal's structure or ground state is in some doubt; see the notes after the results.", "values": {"mean_charges_e": {"Y": 1.72, "Ni": -0.51, "Si": -0.1}, "charges_of_unlike_sites_e": {"Ni1": -0.49, "Ni2": -0.47, "Ni3": -0.51, "Ni4": -0.52, "Ni5": -0.54, "Si1": -0.12, "Si2": 0.17, "Si3": -0.35}, "mean_basin_volumes_Å3": {"Y": 14.0, "Ni": 13.5, "Si": 14.5}}, "structure": {"cell": {"a": 15.157, "b": 3.756, "c": 9.227, "beta": 107.51}, "sites": [["Y", "2a", 0, 0, 0], ["Y", "4i", 0.1552, 0, 0.6984], ["Ni", "2d", 0, 0.5, 0.5], ["Ni", "4i", 0.0483, 0, 0.3409], ["Ni", "4i", 0.2165, 0, 0.3929], ["Ni", "4i", 0.323, 0, 0.0311], ["Ni", "4i", 0.3732, 0, 0.7964], ["Si", "4i", 0.2002, 0, 0.1307], ["Si", "4i", 0.3608, 0, 0.5501], ["Si", "4i", 0.4709, 0, 0.2291]], "relaxed_in": "r²SCAN", "starting_structure": "a calculated one from the Alexandria database"}, "ground_state": {"method": "r²SCAN", "program": "our DFT code", "energy_above_hull_meV_per_atom": 0, "magnetic_order": "ferromagnetic", "kind_of_order_is_decided_in_this_method": false}, "notes_on_the_results": {"notes": ["The remaining notes are on the crystal's structure and ground state.", "The magnetic order is undecided, since the lowest states are too close to rank with confidence. DFT often gives a metal weak moments that the real one lacks, so this one's may not be real."]}, "run_times": {"this_property": ["Our DFT code, r²SCAN single point with Bader charges (18 atoms, 432 k-points, spin-polarised): 1.9 min on 16 vCPUs (AMD EPYC)."]}}